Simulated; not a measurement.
{"formula": "YPd3Zn2", "space_group": "P6_3/mmc", "property": "plasma frequency and Fermi velocity", "method": {"name": "r²SCAN", "program": "The DFT code and BoltzTraP2 26.3.1", "known_error": "In our tests on 28 metals, its plasma frequencies missed the measured ones by 13% in the median and were mostly too high, most of all in the magnets Fe and FeSn, at 1.7 and 2.6 times the measured."}, "notes": ["BoltzTraP2 interpolated the bands from 240 irreducible k-points. The sums over the Fermi surface are at 300 K, without spin–orbit coupling. The plasma frequency is Drude's, unscreened. All electrons are taken to have one mean free path λ, which isn't calculated. Correlations that make electrons heavier are left out."], "values": {"plasma_frequency_eV": 5.22, "rms_fermi_velocity_1e5_m_per_s": 6.3, "resistivity_times_mean_free_path_1e-16_ohm_m2": 12.3, "lowest_plasma_frequency_eV": 4.64, "highest_plasma_frequency_eV": 5.49, "resistivity_times_mean_free_path_along_best_axis_1e-16_ohm_m2": 10.8, "resistivity_times_mean_free_path_along_worst_axis_1e-16_ohm_m2": 16.8}, "structure": {"cell": {"a": 4.346, "c": 12.38}, "sites": [["Y", "2b", 0, 0, 0.25], ["Pd", "2a", 0, 0, 0], ["Pd", "4f", "1/3", "2/3", 0.1285], ["Zn", "4f", "1/3", "2/3", 0.5784]], "relaxed_in": "r²SCAN", "starting_structure": "a calculated one from the Alexandria database"}, "ground_state": {"method": "r²SCAN", "program": "dft", "energy_above_hull_meV_per_atom": 14, "magnetic_order": "none"}, "notes_on_the_results": {"notes": ["The plasma frequency is 5.49 eV in the ab plane and 4.64 along c, with a root mean square of 5.22. On their own k-mesh, these sums have 0.44 states per eV and atom at the Fermi level.", "The resistivity times λ is 10.8 × 10⁻¹⁶ Ω m² in the ab plane and 16.8 along c, with a harmonic mean of 12.3."]}, "run_times": {"this_property": ["r²SCAN single point with band energies (12 atoms, 324 k-points, bands at 48 k-points): 18 s on 4 vCPUs (AMD EPYC).", "r²SCAN single point with band energies, 4 runs (12 atoms, 324 k-points): from 10 s (bands at 240 k-points) to 27 s (bands at 320 k-points) on 16 vCPUs (AMD EPYC), summing to 70 s.", "BoltzTraP2, band interpolation and Boltzmann transport, 3 runs (12 atoms): from 8 s (7 bands, 48 irreducible k-points) to 9 s (8 bands, 240 irreducible k-points) on 4 vCPUs (AMD EPYC), summing to 26 s.", "Together these used 22 vCPU-minutes."]}}